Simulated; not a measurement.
{"formula": "Mn3SiO4F2", "space_group": "Pnma", "property": "refractive index and optical absorption", "method": {"name": "r²SCAN+U by independent particles, moved to HSE06's gap, without excitons, local fields, phonons or spin–orbit coupling", "program": "dft", "known_error": "We have no test on magnets, and in our tests on 54 other crystals with direct gaps over 1.2 eV, it missed the refractive index measured below the gap by 3% on average."}, "notes": ["In a magnet one shift for all transitions is crude, and those within an ion's own shell, which colour many such crystals, are missing.", "The onsets share the error of HSE06's gap. We have no test on such salts of divalent manganese, and in our tests on ten ionic halides without moments, to which it gave 4 to 6 eV, HSE06 was 1.1 to 2.6 eV narrower than the measured band gap.", "The remaining notes are on the crystal's structure and ground state.", "In our tests on oxides of divalent Mn or Ni, the gap in r²SCAN with a U was mostly too narrow, by up to 1.8 eV.", "r²SCAN+U can choose the wrong magnetic order, or give one to a crystal that really has none."], "structure": {"cell": {"a": 10.789, "b": 9.195, "c": 4.87}, "sites": [["Mn", "4c", 0.088, 0.25, 0.0062], ["Mn", "8d", 0.1375, 0.5695, 0.486], ["Si", "4c", 0.2787, 0.25, 0.4218], ["O", "4c", 0.2767, 0.25, 0.754], ["O", "4c", 0.4178, 0.25, 0.2849], ["O", "8d", 0.2091, 0.1096, 0.2794], ["F", "8d", 0.0323, 0.0831, 0.7326]], "relaxed_in": "r²SCAN+U (U = 1.7 eV on Mn)", "starting_structure": "a calculated one from the Materials Project"}, "values": {"refractive_index_at_long_wavelengths": 1.69, "electronic_permittivity": 2.84, "refractive_index_at_589_nm": 1.71, "refractive_index_at_589_nm_by_polarisation": {"along a": 1.7, "along b": 1.7, "along c": 1.71}, "birefringence_at_long_wavelengths": 0.008, "birefringence_at_589_nm": 0.009, "abbe_number": 51, "onset_of_direct_absorption_at_1_per_μm_eV": 5.05, "onset_above_band_gap_eV": 0.99, "onset_of_direct_absorption_at_10_per_μm_eV": 6.25, "direct_absorption_at_589_nm_per_μm": 0, "efficiency_of_an_ideal_solar_cell_0.5_μm_thick_by_direct_absorption_percent": 0.0}, "ground_state": {"method": "r²SCAN+U", "program": "dft", "energy_above_hull_meV_per_atom": 0, "magnetic_order": "antiferromagnetic"}, "notes_on_the_results": {"notes": ["Every transition is moved up by 1.04 eV, which makes the least direct gap 4.06 eV, as in HSE06. That is also its band gap.", "The transition across r²SCAN+U's least direct gap, at Γ, is weak: its Kane energy 2|p|²/m is 0.03 eV, as a mean over polarisations (0.00 along a, 0.08 along b and 0.00 along c). The first transition at that point whose mean Kane energy is 1 eV or more lies 3.05 eV higher.", "Direct absorption that is under 1 per μm, but can still matter in a thick piece, begins at the least direct gap of 4.06 eV.", "The polarisations' onsets lie close together: their spread, from where one reaches 1 per μm to where all do, is 0.06 eV.", "Up to 11 eV, the mean ε₂, smoothed, has a peak of 2.9 at 10.0 eV."]}, "run_times": {"this_property": ["HSE06 single point with band energies (40 atoms, 12 k-points, bands at 4 k-points, spin-polarised): 94 s on 16 vCPUs (AMD EPYC).", "r²SCAN+U single point with independent-particle optics, 2 runs (40 atoms, 84 k-points, spin-polarised): 1.7 min (1 k-point for the optics, 120 empty bands) and 69 min (169 empty bands) on 16 vCPUs (AMD EPYC).", "Together these used 19 vCPU-hours."]}}